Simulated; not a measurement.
{"formula": "Sc3C2", "space_group": "R-3c", "property": "Bader charges", "method": {"name": "r²SCAN, with Bader's analysis of the density", "program": "our DFT code", "known_error": "In our tests on over 100 crystals, our DFT code's and VASP's mean charges of an element differed by 0.01 e in the median, and by about 0.3 e at most, in perchlorates, where our DFT code's match a calculation with all the electrons."}, "notes": ["A Bader charge is not an oxidation state: in a salt it's usually smaller, and in an alloy it also counts how the atoms share the space.", "Our own script averages the atoms' charges, and gives any maximum of the density on a bond between two like atoms of a non-metal or metalloid to those atoms.", "Electrons between the atoms, as in an electride, count as an atom's unless the density has a maximum there."], "caution": "The crystal's structure or ground state is in some doubt; see the notes after the results.", "structure": {"cell": {"a": 5.719, "c": 16.168}, "sites": [["Sc", "18e", 0.3105, 0, 0.25], ["C", "12c", 0, 0, 0.1544]], "relaxed_in": "r²SCAN", "starting_structure": "a calculated one from the Alexandria database"}, "values": {"mean_charges_e": {"Sc": 1.61, "C": -2.42}, "mean_basin_volumes_Å3": {"Sc": 11.4, "C": 21.0}}, "ground_state": {"method": "r²SCAN", "program": "our DFT code", "energy_above_hull_meV_per_atom": 74, "magnetic_order": "ferromagnetic", "kind_of_order_is_decided_in_this_method": false}, "notes_on_the_results": {"notes": ["The remaining notes are on the crystal's structure and ground state.", "Another structure of this formula, one from Alexandria in space group P-3m1, lies 48 meV per atom below the crystal.", "The magnetic order is undecided, since the lowest states are too close to rank with confidence. DFT often gives a metal weak moments that the real one lacks, so this one's may not be real."]}, "run_times": {"this_property": ["Our DFT code, r²SCAN single point with Bader charges (10 atoms, 675 k-points, spin-polarised): 18 s on 16 vCPUs (AMD EPYC)."]}}